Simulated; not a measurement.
{"formula": "LiGaSnO4", "space_group": "Imma", "property": "refractive index and optical absorption", "method": {"name": "r²SCAN by independent particles, moved to HSE06's gap, without excitons, local fields, phonons or spin–orbit coupling", "program": "dft", "known_error": "In our tests on 54 crystals with direct gaps over 1.2 eV, it missed the refractive index measured below the gap by 3% on average, while Abbe numbers were about a quarter too high, and absorption near the edge was often only half the measured."}, "notes": ["The remaining notes are on the crystal's structure and ground state.", "The gap in r²SCAN is typically 20 to 30% too narrow, by our tests."], "values": {"refractive_index_at_long_wavelengths": 1.83, "electronic_permittivity": 3.33, "refractive_index_at_589_nm": 1.85, "refractive_index_at_589_nm_by_polarisation": {"along a": 1.86, "along b": 1.84, "along c": 1.86}, "birefringence_at_long_wavelengths": 0.025, "birefringence_at_589_nm": 0.026, "abbe_number": 44, "onset_of_direct_absorption_at_1_per_μm_eV": 5.02, "onset_above_band_gap_eV": 0.5, "onset_of_direct_absorption_at_10_per_μm_eV": 5.5, "direct_absorption_at_589_nm_per_μm": 0, "efficiency_of_an_ideal_solar_cell_0.5_μm_thick_by_direct_absorption_percent": 0.0}, "structure": {"cell": {"a": 6.212, "b": 5.904, "c": 8.538}, "sites": [["Li", "4e", 0, 0.25, 0.6218], ["Ga", "4a", 0, 0, 0], ["Sn", "4c", 0.25, 0.25, 0.25], ["O", "8h", 0, 0.0159, 0.2381], ["O", "8i", 0.2177, 0.25, 0.01]], "relaxed_in": "r²SCAN", "starting_structure": "a guess, made by putting other elements into a known structure and scaling its cell"}, "ground_state": {"method": "r²SCAN", "program": "dft", "energy_above_hull_meV_per_atom": 43, "magnetic_order": "none"}, "notes_on_the_results": {"notes": ["Every transition is moved up by 1.03 eV, which makes the least direct gap 4.52 eV, as in HSE06. That is also its band gap.", "The transition across r²SCAN's least direct gap, at Γ, is forbidden or nearly so: its Kane energy 2|p|²/m is under 0.01 eV. The first transition at that point whose mean Kane energy is 1 eV or more lies 0.49 eV higher.", "Direct absorption that is under 1 per μm, but can still matter in a thick piece, begins at the least direct gap of 4.52 eV.", "Some polarisation reaches 1 per μm at 4.99 eV, and at 5.09 eV all of them do, a spread of 0.10 eV. By axis, it is first reached at 5.09 eV along a, 4.99 eV along b and 5.06 eV along c.", "Up to 12 eV, the mean ε₂, smoothed by 0.1 eV, has peaks of 1.7 at 7.0 eV and 4.5 at 9.6 eV.", "The onsets share the error of HSE06's gap. In our tests on crystals other than halides to which it gave 4 to 6 eV, HSE06 missed 14 measured band gaps by 0.4 eV on average, nearly always too narrow, and 28 edges of absorption by as much, either way."]}, "run_times": {"this_property": ["HSE06 single point with band energies (14 atoms, 45 k-points, bands at 5 k-points): 12 s on 16 vCPUs (Intel Xeon).", "r²SCAN single point with independent-particle optics (14 atoms, 5×5×5 k-mesh, 91 bands, k·p interpolation between the k-points): 46 s on 4 vCPUs (Intel Xeon).", "r²SCAN single point with independent-particle optics (14 atoms, 5×5×5 k-mesh, 1 k-point for the optics, 21 empty bands): 17 s on 4 vCPUs (Intel Xeon).", "Together these used 7.4 vCPU-minutes."]}}